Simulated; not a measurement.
{"formula": "Sr3GaP3", "space_group": "Cmce", "property": "lattice thermal conductivity", "of": {"temperature_K": 600}, "method": {"name": "the phonons' Boltzmann equation with three-phonon, four-phonon and isotope scattering, and wave-like tunnelling between branches, on forces from r²SCAN+rVV10", "program": "The DFT code, phono3py 4.13 and FourPhonon 1.3, with our own scripts for the force constants", "known_error": "In our test of r²SCAN near 300 K on 7 crystals with such strongly damped phonons, it was typically a factor of 1.4 from the measured value, and mostly too low."}, "notes": ["The conductivity is a mean over directions, for the perfect lattice as it is at 0 K, whether or not that survives to this temperature.", "The force constants were fitted to the forces in 50 randomly displaced supercells, with Born charges found by perturbation theory with r²SCAN.", "The strongest bonds set the cubic forces' share, which says little of a loosely held atom.", "The carriers' medians are weighted by the heat that each mode carries, and that of the free path needn't be the product of the other two. These medians follow whichever modes still carry the heat, so more scattering can raise them.", "Branches are counted from the lowest at each wavevector.", "The phonons' mesh has 210 wavevectors, and a listed mode's share of the heat is that of all its equivalent wavevectors together. The modes nearest Γ also stand for the longer waves that the mesh misses, so their shares, and those of the lowest frequencies, depend on the mesh.", "Tunnelling between branches is in the conductivity, and is left out of the shares of the heat and of the medians.", "An element's sites are numbered in the order in which the structure lists them.", "Wavevectors q are in the reciprocal axes of the conventional cell."], "caution": "Some of these results are doubtful; see the notes after them.", "values": {"conductivity_W_per_m_K": 1.4, "conductivity_by_axis_W_per_m_K": {"a": 1.3, "b": 1.3, "c": 1.5}, "isotopically_pure_conductivity_W_per_m_K": 1.4, "conductivity_in_100_nm_grains_W_per_m_K": 1.0, "conductivity_by_axis_within_one_100_nm_grain_W_per_m_K": {"a": 0.99, "b": 1.0, "c": 1.0}, "frequency_below_which_heat_is_carried_in_100_nm_grains_cm-1": {"50%": 45, "90%": 100}, "percent_of_heat_by_the_lowest_three_branches_in_100_nm_grains": 68, "lattice_thermal_diffusivity_mm2_per_s": 0.88, "isochoric_heat_capacity_MJ_per_m3_K": 1.54, "heat_carriers": {"median_free_path_nm": 26, "median_speed_km_per_s": 2.5, "median_lifetime_ps": 8.7, "percent_of_heat_capacity_that_carries_half_the_heat": 0.4}, "frequency_below_which_heat_is_carried_cm-1": {"50%": 38, "90%": 78}, "percent_of_heat_by_frequency_cm-1": {"0 to 20": 16, "20 to 40": 37, "40 to 60": 29, "60 to 80": 9, "80 to 100": 3, "100 to 120": 2, "over 120": 5}, "percent_of_heat_by_branch": {"1": 28, "2": 26, "3": 22, "4": 4, "5": 6, "6": 2, "7 to 84": 12}, "modes_that_carry_the_most_heat": [{"branch": 2, "at": "q = (0, 0, 1/5)", "equivalent_wavevectors": 2, "frequency_cm-1": 15, "speed_km_per_s": 2.8, "lifetime_ps": 99, "percent_of_heat": 5.6}, {"branch": 3, "at": "q = (0, 1/7, 1/5)", "equivalent_wavevectors": 4, "frequency_cm-1": 45, "speed_km_per_s": 4.7, "lifetime_ps": 12, "percent_of_heat": 4.4}, {"branch": 2, "at": "q = (0, 1/7, 0)", "equivalent_wavevectors": 2, "frequency_cm-1": 21, "speed_km_per_s": 2.8, "lifetime_ps": 47, "percent_of_heat": 4.0}, {"branch": 1, "at": "q = (0, 0, 1/5)", "equivalent_wavevectors": 2, "frequency_cm-1": 14, "speed_km_per_s": 2.5, "lifetime_ps": 79, "percent_of_heat": 3.5}, {"branch": 3, "at": "q = (1/3, 0, 1/5)", "equivalent_wavevectors": 4, "frequency_cm-1": 38, "speed_km_per_s": 4.5, "lifetime_ps": 11, "percent_of_heat": 3.2}, {"branch": 1, "at": "q = (1/3, 0, 0)", "equivalent_wavevectors": 2, "frequency_cm-1": 15, "speed_km_per_s": 2.5, "lifetime_ps": 62, "percent_of_heat": 3.1}, {"branch": 1, "at": "q = (1/3, 1/7, 0)", "equivalent_wavevectors": 4, "frequency_cm-1": 26, "speed_km_per_s": 2.7, "lifetime_ps": 24, "percent_of_heat": 3.0}, {"branch": 1, "at": "q = (1/3, 0, 1/5)", "equivalent_wavevectors": 4, "frequency_cm-1": 22, "speed_km_per_s": 2.7, "lifetime_ps": 26, "percent_of_heat": 2.8}], "heat_capacity_weighted_anharmonic_linewidth_percent_of_frequency": 4.6, "cubic_forces_at_classical_thermal_displacements_percent_of_harmonic": 27, "four_phonon_percent_of_heat_carrying_phonons_scattering": 10, "tunnelling_percent_of_conductivity": 20}, "structure": {"cell": {"a": 18.733, "b": 6.382, "c": 12.385}, "sites": [["Sr", "8f", 0, 0.1781, 0.1492], ["Sr", "16g", 0.1764, 0.1901, 0.8692], ["Ga", "8d", 0.4138, 0, 0], ["P", "8f", 0, 0.2042, 0.3983], ["P", "16g", 0.1588, 0.2044, 0.6199]], "relaxed_in": "r²SCAN+rVV10", "starting_structure": "a measured one from the Crystallography Open Database"}, "ground_state": {"method": "r²SCAN+rVV10", "program": "dft", "energy_above_hull_meV_per_atom": 0, "magnetic_order": "none"}, "notes_on_the_results": {"notes": ["The conductivity would be 9% higher without four-phonon scattering, and unchanged in the relaxation-time approximation.", "Our own correction for the longest sound waves, which phono3py's mesh samples poorly, gives 15% of the conductivity.", "The grains' walls are taken to scatter every phonon. The conductivity in grains includes 0.27 W/(m K) of tunnelling, which was calculated again with the walls' scattering added to the modes' widths. The values by axis within one grain include tunnelling.", "Tunnelling isn't calculated again for the mean values without four-phonon scattering and with one isotope of each element, but is held at 0.27 W/(m K).", "By the fitted force constants, the lowest optical mode at Γ is 51 cm⁻¹, moving the atoms mostly along a, with 62% of its kinetic energy on Sr (37% on Sr2 and 25% on Sr1), 21% on P (15% on P2) and 17% on Ga; and the lowest mode of the waves that double the cell, at q = (0, 0, 1/2), is 32 cm⁻¹, moving the atoms mostly along a, with 64% of its kinetic energy on Sr (42% on Sr2 and 22% on Sr1), 20% on P (14% on P2) and 16% on Ga. Under 40 cm⁻¹ the fit can be off by tens of cm⁻¹, and can hide a weak instability. A mode can be low because its atoms are heavy, so these shares needn't show which atom is held most loosely.", "At 600 K its phonons are strongly damped. Heat then also shifts their frequencies, which is left out, and can change the value by a third or more.", "A separate calculation of its harmonic spectrum, by frozen waves, found no imaginary mode at its own wavevectors.", "The remaining notes are on the crystal's structure and ground state.", "Learned potentials relaxed some other structures of this formula and put them higher, and DFT didn't calculate them, so one may still be lower.", "At its size, the gap in r²SCAN+rVV10 is typically 20 to 40% too narrow, by our tests, and can be under half the real one."]}, "run_times": {"this_property": ["Drawing of randomly displaced supercells: 3 s on 4 vCPUs (Intel Xeon).", "r²SCAN+rVV10 single point, 54 runs: from 14 s (84 atoms, 3 k-points) to 85 s (140 atoms, 2×2×2 k-mesh) on 16 vCPUs, summing to 27 min.", "r²SCAN DFPT permittivity and Born charges with their ground state (28 atoms, 45 k-points, further k-points of its own for the field's response): 3.0 min on 16 vCPUs (AMD EPYC).", "phono3py and FourPhonon, phonon Boltzmann transport with three-phonon scattering and randomly sampled four-phonon processes, after a fit of force constants to given forces (28 atoms, 210 three-phonon q-points): 4.4 min on 16 vCPUs (AMD EPYC).", "Together these used 9.1 vCPU-hours."]}}